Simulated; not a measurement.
{"formula": "WO3", "space_group": "P6/mmm", "property": "quasiparticle band gap", "method": {"name": "G₀W₀ from r²SCAN, without phonons or spin–orbit coupling, but for the values that name the coupling", "program": "dft", "known_error": "In our tests on 47 oxides of early transition metals, G₀W₀ from r²SCAN was nearly always too wide: by 0.3 eV on average against ten band gaps, and by 1.2 against 37 edges of absorption. With Ti, V or Cr that is probably partly because our basis is incomplete."}, "notes": ["For the gap with spin–orbit coupling, each band edge is moved as the coupling moves it in r²SCAN.", "The DFT code gives the quasiparticle levels, and our own scripts extrapolate them in plane waves and k-points and interpolate them onto a denser mesh of k-points."], "caution": "The crystal's structure or ground state is in some doubt; see the notes after the results.", "values": {"band_gap_eV": 1.58, "gap_type": "indirect", "valence_top_at": "A", "conduction_bottom_at": "Γ", "least_direct_gap_eV": 2.38, "least_direct_gap_at": "M", "numerical_error_eV": 0.08, "quasiparticle_weight_at_valence_top": 0.7, "quasiparticle_weight_at_conduction_bottom": 0.78, "gap_between_the_same_states_in_r²SCAN_eV": 0.97, "gap_between_the_same_states_with_bare_exchange_eV": 10.1, "band_gap_with_spin_orbit_eV": 1.51, "least_direct_gap_with_spin_orbit_eV": 2.36}, "measured": ["Measured on WO3 (P6/mmm): band gap 2.81 eV (nanostructure, UV-vis diffuse reflectance).", "Measured on WO3 (hexagonal, P6/mmm): band gap 2.74 eV (nanostructure, UV-vis diffuse reflectance).", "Measured on WO3 (hexagonal, P6/mmm): optical gap 3.17 eV (nanostructure, hydrothermal nanosheet film grown with 20% ethanol, UV-Vis Tauc plot).", "Measured on WO3 (P21/c): smallest direct gap 3.5 eV (direct optical gap, photoelectrochemical)."], "structure": {"cell": {"a": 7.381, "c": 3.797}, "sites": [["W", "3f", 0.5, 0, 0], ["O", "3g", 0.5, 0, 0.5], ["O", "6l", 0.2142, 0.4284, 0]], "relaxed_in": "r²SCAN", "starting_structure": "a calculated one from the Materials Project"}, "ground_state": {"method": "r²SCAN", "program": "dft", "energy_above_hull_meV_per_atom": 48, "band_gap_eV": 0.97, "band_gap_with_spin_orbit_eV": 0.9, "magnetic_order": "none"}, "notes_on_the_results": {"notes": ["On 112 k-points, with the screening and the empty bands cut off at 100 eV, G₀W₀'s gap is an unconverged 1.33 eV. Extrapolating the mesh, from 54 and 112 points, changes that by +0.01 eV. Extrapolating the basis, by runs with harder PAW files and cutoffs of up to 260 eV on a coarser mesh, and by a remainder that is fitted to higher cutoffs in small cells, changes it by +0.24 eV. An edge lies between the mesh's points, where the correction is interpolated. The numerical error is about ±0.08 eV, mostly from the basis.", "The remaining notes are on the crystal's structure and ground state.", "The crystal lies 48 meV per atom above another structure of this formula, a measured one (COD 2106293) in space group P-1."]}, "run_times": {"this_property": ["G₀W₀@r²SCAN quasiparticle energies with their ground state, 4 runs (12 atoms): from 18 s (2×2×2 k-mesh, 455 bands, 100 eV screening cutoff) to 36 s (2×2×2 k-mesh, 931 bands, 165 eV screening cutoff) on 4 vCPUs (AMD EPYC), summing to 1.8 min.", "G₀W₀@r²SCAN quasiparticle energies with their ground state, 2 runs (12 atoms): 20 s (112 k-points, 455 bands, 100 eV screening cutoff) and 43 s (2×2×2 k-mesh, 1,775 bands, 260 eV screening cutoff) on 16 vCPUs (AMD EPYC).", "r²SCAN single point with band energies (12 atoms, 200 k-points, bands at 22 k-points): 16 s on 4 vCPUs (AMD EPYC).", "r²SCAN+SOC single point with band energies (12 atoms, 112 k-points, with a search for the band edges over many further k-points): 8 s on 16 vCPUs (AMD EPYC).", "Together these used 27 vCPU-minutes."]}}